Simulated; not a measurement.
{"formula": "IrVTe4", "space_group": "Cm", "property": "Bader charges", "method": {"name": "r²SCAN+rVV10, with Bader's analysis of the density", "program": "our DFT code", "known_error": "In our tests on over 100 crystals, our DFT code's and VASP's mean charges of an element differed by 0.01 e in the median, and by about 0.3 e at most, in perchlorates, where our DFT code's match a calculation with all the electrons."}, "notes": ["Sites are numbered by element in the order of the structure's list, and are given only where an element's atoms differ by 0.05 e or more.", "A Bader charge is not an oxidation state: in a salt it's usually smaller, and in an alloy it also counts how the atoms share the space.", "Our own script averages the atoms' charges, and gives any maximum of the density on a bond between two like atoms of a non-metal or metalloid to those atoms.", "Electrons between the atoms, as in an electride, count as an atom's unless the density has a maximum there.", "The values leave out spin–orbit coupling.", "The remaining notes are on the crystal's structure and ground state.", "r²SCAN+rVV10 can give a metal moments that are too large, or that the real one lacks, and can choose the wrong order."], "structure": {"cell": {"a": 13.589, "b": 3.854, "c": 6.26, "beta": 112.44}, "sites": [["Ir", "2a", 0, 0, 0], ["V", "2a", 0.4869, 0, 0.5936], ["Te", "2a", 0.0985, 0, 0.4654], ["Te", "2a", 0.3926, 0, 0.111], ["Te", "2a", 0.6373, 0, 0.9942], ["Te", "2a", 0.8488, 0, 0.5805]], "relaxed_in": "r²SCAN+rVV10", "starting_structure": "a calculated one from the Alexandria database"}, "values": {"mean_charges_e": {"Ir": -0.46, "V": 1.13, "Te": -0.17}, "charges_of_unlike_sites_e": {"Te1": -0.25, "Te2": 0.0, "Te3": -0.12, "Te4": -0.31}, "mean_basin_volumes_Å3": {"Ir": 19.7, "V": 11.0, "Te": 30.2}}, "ground_state": {"method": "r²SCAN+rVV10", "program": "our DFT code", "energy_above_hull_meV_per_atom": 64, "magnetic_order": "antiferromagnetic"}, "notes_on_the_results": {"notes": ["The remaining notes are on the crystal's structure and ground state.", "Another structure of this formula, one built by analogy with a form of TaIrTe₄, in space group Pmn2_1, lies 16 meV per atom below the crystal."]}, "run_times": {"this_property": ["Our DFT code, r²SCAN+rVV10 single point with Bader charges (12 atoms, 288 k-points, spin-polarised): 2.1 min on 16 vCPUs (AMD EPYC)."]}}